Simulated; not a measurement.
{"formula": "Cr2CoNi", "space_group": "Pmmm", "property": "altermagnetism and spin splitting", "method": {"name": "r²SCAN", "program": "dft", "known_error": "Its classing of a given order agreed with a second analysis for all 137 antiferromagnets in our tests, so it is as sure as the calculated order and structure."}, "notes": ["The remaining notes are on the crystal's structure and ground state.", "r²SCAN puts the magnetic metals Cr, Fe and Co too low in energy beside many of their compounds, so one that has been made can seem unstable, most of all where that element is among its competing phases.", "r²SCAN can give a metal moments that are too large, or that the real one lacks, and can choose the wrong order."], "structure": {"cell": {"a": 2.499, "b": 3.66, "c": 5.006}, "sites": [["Cr", "2q", 0, 0, 0.2465], ["Co", "1f", 0.5, 0.5, 0], ["Ni", "1h", 0.5, 0.5, 0.5]], "relaxed_in": "r²SCAN", "starting_structure": "a calculated one from the Alexandria database"}, "values": {"is_altermagnet": false, "largest_spin_moment_within_a_sphere_μB": 2.41}, "ground_state": {"method": "r²SCAN", "program": "dft", "energy_above_hull_meV_per_atom": 142, "magnetic_order": "antiferromagnetic"}, "notes_on_the_results": {"notes": ["In the calculated order, spins are opposed in all of the Cr–Cr pairs at 2.47 Å and in all at 2.50 Å. The real crystal's pattern can be another.", "It isn't an altermagnet, since a translation takes one spin's atoms to the other's, which makes the two spins' bands the same at every k-point. None of the orders that were searched is one."]}}